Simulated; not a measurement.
{"formula": "C5H7NO", "space_group": "P2_1/c", "property": "electric field gradients and quadrupole couplings", "method": {"name": "r²SCAN+rVV10", "program": "dft", "known_error": "In our tests on 74 crystals, 83 quadrupole couplings of various elements lay typically 10% from the measured ones, and within 25% four times in five, though small ones can be far off."}, "notes": ["The gradients are for atoms at rest. Vzz is the tensor's principal value of largest size. A coupling is the size of eQVzz/h, for the isotope's tabulated quadrupole moment Q (Stone, IAEA, INDC(NDS)-0833, 2021). A site's number counts its element's sites in the structure's order.", "Our tests had no ²H, and no ¹⁴N in a molecule. Where water or a CH₃, NH₃ or NH₄ group turns, a measured coupling is an average, and can be far smaller.", "The remaining notes are on the crystal's structure and ground state.", "In a crystal of molecules, the gap in r²SCAN+rVV10 was typically 35 to 45% narrower than by G₀W₀ in our tests."], "values": {"sites": {"C1": {"Vzz_1e21_V_per_m2": 4.28, "asymmetry": 0.37}, "C2": {"Vzz_1e21_V_per_m2": -0.42, "asymmetry": 0.77}, "C3": {"Vzz_1e21_V_per_m2": 0.54, "asymmetry": 0.57}, "C4": {"Vzz_1e21_V_per_m2": 4.21, "asymmetry": 0.52}, "C5": {"Vzz_1e21_V_per_m2": 0.79, "asymmetry": 0.79}, "H1": {"Vzz_1e21_V_per_m2": 2.99, "asymmetry": 0.09, "isotope": "2H", "quadrupole_coupling_size_MHz": 0.207, "highest_NQR_line_MHz": 0.159}, "H2": {"Vzz_1e21_V_per_m2": 2.74, "asymmetry": 0.02, "isotope": "2H", "quadrupole_coupling_size_MHz": 0.189, "highest_NQR_line_MHz": 0.143}, "H3": {"Vzz_1e21_V_per_m2": 2.91, "asymmetry": 0.19, "isotope": "2H", "quadrupole_coupling_size_MHz": 0.201, "highest_NQR_line_MHz": 0.16}, "H4": {"Vzz_1e21_V_per_m2": 2.77, "asymmetry": 0.02, "isotope": "2H", "quadrupole_coupling_size_MHz": 0.191, "highest_NQR_line_MHz": 0.144}, "H5": {"Vzz_1e21_V_per_m2": 2.69, "asymmetry": 0.02, "isotope": "2H", "quadrupole_coupling_size_MHz": 0.186, "highest_NQR_line_MHz": 0.14}, "H6": {"Vzz_1e21_V_per_m2": 2.75, "asymmetry": 0.02, "isotope": "2H", "quadrupole_coupling_size_MHz": 0.19, "highest_NQR_line_MHz": 0.144}, "H7": {"Vzz_1e21_V_per_m2": 2.9, "asymmetry": 0.19, "isotope": "2H", "quadrupole_coupling_size_MHz": 0.2, "highest_NQR_line_MHz": 0.16}, "O": {"Vzz_1e21_V_per_m2": -13.5, "asymmetry": 0.46, "isotope": "17O", "quadrupole_coupling_size_MHz": 8.34, "highest_NQR_line_MHz": 2.41}, "N": {"Vzz_1e21_V_per_m2": -5.4, "asymmetry": 0.44, "Vzz_axis": "at 89° to the line to its nearest atom, an H", "isotope": "14N", "quadrupole_coupling_size_MHz": 2.67, "highest_NQR_line_MHz": 2.29}}}, "structure": {"cell": {"a": 5.563, "b": 12.045, "c": 7.143, "beta": 101.18}, "sites": [["C", "4e", 0.0147, 0.1311, 0.2486], ["C", "4e", 0.0467, 0.2468, 0.2702], ["C", "4e", 0.2413, 0.0719, 0.356], ["C", "4e", 0.2768, 0.2303, 0.8765], ["C", "4e", 0.4207, 0.1652, 0.4311], ["H", "4e", 0.0883, 0.6916, 0.7892], ["H", "4e", 0.1924, 0.0224, 0.4717], ["H", "4e", 0.2735, 0.061, 0.8881], ["H", "4e", 0.3107, 0.0145, 0.2604], ["H", "4e", 0.4177, 0.6643, 0.1351], ["H", "4e", 0.4854, 0.1618, 0.5855], ["H", "4e", 0.4551, 0.6253, 0.492], ["O", "4e", 0.1685, 0.5803, 0.3407], ["N", "4e", 0.3732, 0.1319, 0.9252]], "relaxed_in": "r²SCAN+rVV10", "starting_structure": "a measured one from the Crystallography Open Database"}, "ground_state": {"method": "r²SCAN+rVV10", "program": "dft", "energy_above_hull_meV_per_atom": 124, "magnetic_order": "none"}, "notes_on_the_results": {"notes": ["By Löwdin's projections, N's p orbital along the axis of Vzz holds 1.60 electrons, and the two across it 1.31 each on average. These counts move charge from anions to cations, so they compare only between sites with like neighbours, and to about 0.03 electron. In our tests such counts followed large changes of a gradient, but not always those of about 10%."]}, "run_times": {"this_property": ["r²SCAN+rVV10 single point with electric field gradients (56 atoms, 80 k-points): 15 s on 16 vCPUs (Intel Xeon).", "r²SCAN+rVV10 single point (56 atoms, 80 k-points): 24 s on 16 vCPUs (Intel Xeon).", "Together these used 10 vCPU-minutes."]}}